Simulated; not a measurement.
{"formula": "RbIn2NpCl6", "space_group": "R3", "property": "Mössbauer parameters", "of": {"nucleus": "237Np"}, "method": {"name": "r²SCAN", "program": "dft", "known_error": "In our tests its isomer shifts missed 6 measured ones by 6 mm/s on average, of a range of 92."}, "notes": ["The parameters are for atoms at rest. They are calculated with harder PAW data than usual. Velocities are for the γ ray of 59.54 keV. They are calculated without the U, on the structure and in the magnetic order that r²SCAN+U gave. The coupling is eQVzz, for the ground level's tabulated quadrupole moment Q of +3886 mb (Stone, IAEA, INDC(NDS)-0833, 2021).", "The isomer shift is against NpAl₂, from the density at the nucleus by a straight line that is fitted to the measured shifts of 6 sites. So few sites, of which only one is in a metal, make the known error itself unsure. The one of Np(VI) was missed by 16 mm/s when it was left out of the fit. We haven't compared this nucleus's calculated couplings with measured ones.", "Spin–orbit coupling is left out, which can move the gradients at and beside In and Np. In our tests it moved some heavy elements' by next to nothing, and Bi's in Bi₂Se₃ by over half.", "The gradients are those of the magnetic state, whose order, uneven filling of the orbitals or slight distortion can give a site a gradient or an asymmetry that the structure's symmetry forbids.", "The remaining notes are on the crystal's structure and ground state.", "The ground state's moments on neptunium are the spins alone, without the orbital moments that spin–orbit coupling brings. The real moments on neptunium, and their order, may be quite different, or they may vanish.", "r²SCAN+U can choose the wrong magnetic order, or give one to a crystal that really has none."], "caution": "The crystal's structure or ground state is in some doubt; see the notes after the results.", "values": {"sites": {"Np": {"isomer_shift_mm_per_s": 29, "quadrupole_coupling_mm_per_s": null}}}, "structure": {"cell": {"a": 8, "c": 19.24}, "sites": [["Rb", "3a", 0, 0, 0], ["In", "3a", 0, 0, 0.2207], ["In", "3a", 0, 0, 0.7291], ["Np", "3a", 0, 0, 0.517], ["Cl", "9b", 0.0763, 0.3411, 0.1135], ["Cl", "9b", 0.079, 0.6737, 0.2816]], "relaxed_in": "r²SCAN+U (U = 1 eV on Np)", "starting_structure": "a calculated one from the Alexandria database"}, "ground_state": {"method": "r²SCAN+U", "program": "dft", "energy_above_hull_meV_per_atom": 60, "magnetic_order": "ferromagnetic", "kind_of_order_is_decided_in_this_method": false}, "notes_on_the_results": {"notes": ["At Np the calculation gives a quadrupole coupling eQVzz of −7.82 mm/s, from Vzz = −4.00 along c and η = 0, with Vzz in 10²¹ V/m².", "No quadrupole coupling is given as a value, since the f shell may be partly filled, and this calculation can't be relied on for which of its orbitals are filled.", "No hyperfine field is given, since at Np it usually comes mostly from the 5f electrons' orbital moment, which needs spin–orbit coupling.", "The remaining notes are on the crystal's structure and ground state.", "The magnetic order is undecided, since the lowest states are too close to rank with confidence. The spins lie 7.9 Å or more apart and hardly couple, so they would be paramagnetic at all but the lowest temperatures.", "The electrons with a U may settle in several states, and this is the lowest that a search found in this cell."]}, "run_times": {"this_property": ["r²SCAN single point (10 atoms, 3×3×3 k-mesh, spin-polarised): 48 s on 4 vCPUs (Intel Xeon).", "r²SCAN single point (10 atoms, 5×5×5 k-mesh, spin-polarised): 21 s on 16 vCPUs (Intel Xeon).", "r²SCAN single point with electric field gradients (10 atoms, 5×5×5 k-mesh, spin-polarised, 800 eV cutoff): 6.0 min on 16 vCPUs (Intel Xeon).", "Together these used 1.7 vCPU-hours."]}}